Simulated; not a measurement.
{"formula": "GdMoO4Br", "space_group": "P-1", "property": "dielectric response", "method": {"name": "r²SCAN finite displacements for the vibrations and the Born charges, by forces and Berry phases, and HSE06 perturbation theory for the electronic permittivity, at 0 K, in its magnetic order", "program": "dft", "known_error": "In our tests of this method on magnetic insulators in which HSE06 gave a value, most of them with a U, the electronic permittivity was typically 5% from the measured one (12 crystals, whose mean errors reached 10%), and the static one typically 7% (15, many measured at room temperature, whose mean errors reached 21%)."}, "notes": ["Perturbation theory here doesn't take r²SCAN with spin, so the electronic permittivity is HSE06's, on the same structure.", "The indices and the reflectance, at normal incidence, hold well below the gap and above the vibrations, and the polarisability is by Clausius and Mossotti's relation. A single permittivity is a mean over directions, and the single index and the reflectance follow from the mean electronic permittivity. The principal indices are listed lowest first, and the birefringence is their spread.", "Tensors have x along a and y in the plane of a and b, and a Born tensor is that of the atom at its site's listed position, with a row for each direction of the field. An element's sites are numbered in the structure's order.", "The listed frequencies are harmonic, at Γ and transverse, with each degenerate set given once. Stability away from Γ wasn't calculated.", "The remaining notes are on the crystal's structure and ground state.", "The gap in r²SCAN is typically 20 to 30% too narrow, by our tests.", "r²SCAN can choose the wrong magnetic order, or give one to a crystal that really has none."], "caution": "The crystal's structure or ground state is in some doubt; see the notes after the results.", "structure": {"cell": {"a": 6.911, "b": 7.283, "c": 11.048, "alpha": 105.4, "beta": 107.39, "gamma": 92.94}, "sites": [["Gd", "2i", 0.1099, 0.3487, 0.2323], ["Gd", "2i", 0.1474, 0.1226, 0.7316], ["Mo", "2i", 0.2314, 0.814, 0.1336], ["Mo", "2i", 0.2742, 0.5929, 0.6289], ["O", "2i", 0.1047, 0.0173, 0.1795], ["O", "2i", 0.1236, 0.6516, 0.2006], ["O", "2i", 0.1586, 0.7932, 0.7003], ["O", "2i", 0.1688, 0.7291, 0.9612], ["O", "2i", 0.1729, 0.5091, 0.4547], ["O", "2i", 0.2125, 0.4184, 0.7009], ["O", "2i", 0.4609, 0.3527, 0.3276], ["O", "2i", 0.5031, 0.1323, 0.7937], ["Br", "2i", 0.2422, 0.014, 0.482], ["Br", "2i", 0.31, 0.2869, 0.0207]], "relaxed_in": "r²SCAN", "starting_structure": "a calculated one from the Materials Project"}, "values": {"static_permittivity": 10.4, "electronic_permittivity": 3.64, "ionic_permittivity": 6.79, "refractive_index": 1.91, "principal_refractive_indices": [1.838, 1.923, 1.957], "birefringence": 0.119, "reflectance_below_the_gap": 0.097, "electronic_polarisability_Å3_per_formula_unit": 14.1, "static_permittivity_tensor": [[10.4, -0.88, -0.6], [-0.88, 9.84, 0.15], [-0.6, 0.15, 11.0]], "electronic_permittivity_tensor": [[3.7, 0.02, 0.01], [0.02, 3.38, 0.04], [0.01, 0.04, 3.83]], "born_charges_e": [{"site": "Gd1", "mean": 4.92, "tensor": [[4.58, 0.01, -0.11], [0.02, 4.56, 0.14], [0.05, -0.06, 5.63]]}, {"site": "Gd2", "mean": 4.45, "tensor": [[4.63, 0.01, 0], [0.21, 4.28, 0.19], [0.1, 0.08, 4.46]]}, {"site": "Mo1", "mean": 4.52, "tensor": [[4.86, 0.01, 0.42], [-0.09, 4.14, 0.03], [-0.15, 0.25, 4.56]]}, {"site": "Mo2", "mean": 4.62, "tensor": [[4.75, 0.1, -0.07], [0.02, 4.44, -0.06], [0.52, 0.08, 4.67]]}, {"site": "O1", "mean": -2.15, "tensor": [[-2.06, 0.71, 0.58], [0.97, -3.11, -0.61], [0.64, -0.48, -1.27]]}, {"site": "O2", "mean": -2.05, "tensor": [[-1.64, -0.53, 0.55], [-0.75, -3.21, 0.7], [0.58, 0.55, -1.28]]}, {"site": "O3", "mean": -2.26, "tensor": [[-2.32, 0.84, 0.79], [1.11, -3.09, -0.74], [0.77, -0.6, -1.38]]}, {"site": "O4", "mean": -1.87, "tensor": [[-0.96, 0.01, -0.49], [0.02, -0.77, -0.09], [-0.45, -0.09, -3.88]]}, {"site": "O5", "mean": -1.99, "tensor": [[-0.98, 0.01, 0.2], [-0.04, -0.78, -0.23], [-0.16, -0.37, -4.21]]}, {"site": "O6", "mean": -1.99, "tensor": [[-1.21, -0.77, 0.37], [-0.96, -3.55, 0.96], [0.34, 0.89, -1.21]]}, {"site": "O7", "mean": -1.88, "tensor": [[-3.71, -0.21, -1.07], [-0.35, -0.71, -0.07], [-1.2, -0.04, -1.23]]}, {"site": "O8", "mean": -1.96, "tensor": [[-3.92, -0.14, -1.29], [-0.13, -0.69, -0.09], [-1.24, -0.1, -1.28]]}, {"site": "Br1", "mean": -1.18, "tensor": [[-1.08, -0.07, -0.11], [-0.03, -0.77, -0.05], [-0.03, -0.02, -1.69]]}, {"site": "Br2", "mean": -1.18, "tensor": [[-0.93, 0.01, 0.23], [-0.02, -0.74, -0.08], [0.24, -0.08, -1.88]]}], "infrared_active_frequencies_cm-1": [33, 52, 69, 80, 85, 99, 107, 111, 124, 128, 134, 137, 155, 161, 168, 170, 182, 208, 218, 220, 229, 271, 286, 289, 310, 320, 328, 330, 347, 383, 405, 749, 786, 828, 844, 868, 931, 945, 953], "permittivity_that_each_adds": [0.45, 0.44, 0.04, 0.02, 0.05, 0.17, 0.08, 0.09, 0.76, 0.33, 0.08, 1.08, 0.1, 0.7, 0.35, 0.18, 0.21, 0.03, 0.26, 0.05, 0.01, 0.04, 0.01, 0.03, 0.0, 0.06, 0.01, 0.02, 0.06, 0.01, 0.13, 0.36, 0.06, 0.2, 0.04, 0.24, 0.0, 0.02, 0.01], "other_optical_frequencies_cm-1": [35, 40, 51, 56, 65, 81, 90, 103, 109, 114, 117, 124, 131, 141, 145, 152, 160, 164, 173, 186, 204, 212, 218, 224, 276, 278, 307, 310, 323, 329, 346, 366, 383, 410, 751, 793, 810, 833, 854, 884, 946, 957], "highest_polar_longitudinal_frequency_cm-1": 980}, "ground_state": {"method": "r²SCAN", "program": "dft", "energy_above_hull_meV_per_atom": 0, "magnetic_order": "ferrimagnetic", "kind_of_order_is_decided_in_this_method": false}, "notes_on_the_results": {"notes": ["Of the 6.79 that the ions add to the mean permittivity, 1.08 comes from the vibration at 137 cm⁻¹ (kinetic energy 40% Gd, 35% Br and 17% O), 0.76 from that at 124 cm⁻¹ (38% Gd, 34% O, 17% Br and 11% Mo) and 0.70 from that at 161 cm⁻¹ (41% O, 31% Gd, 17% Mo and 10% Br). The lowest vibration that adds 0.1 or more is at 33 cm⁻¹ (76% Br and 11% O), and adds 0.45. The polar vibrations' mean frequency, weighted by what each adds and taken over inverse squares, is 90 cm⁻¹.", "The lowest optical vibration's kinetic energy is 76% Br and 11% O, and the highest one's 99% O.", "The structure's symmetry forbids piezoelectricity.", "For comparison, the crystal was relaxed again and calculated wholly in PBEsol, with a U of 4.38 eV on Mo. Its volume there is 1.1% smaller. Its gap on the k-mesh is then 1.67 eV. That gives a mean electronic permittivity of 4.23 and a static one of 11.3, with the lowest vibration at 29 cm⁻¹. That relaxation, and any run in PBEsol with phonons or Berry phases, count in this record's times, but not in its values.", "The remaining notes are on the crystal's structure and ground state.", "Learned potentials relaxed some other structures of this formula and put them higher, and DFT didn't calculate them, so one may still be lower.", "The magnetic order is undecided, since the lowest states are too close to rank with confidence. Its opposed Gd moments are equal, as in an antiferromagnet, and it counts as ferrimagnetic only because no symmetry relates their sites."]}, "run_times": {"this_property": ["r²SCAN finite-difference Γ-point phonons with their ground state (28 atoms, 40 k-points, spin-polarised): 91 min on 16 vCPUs (Intel Xeon).", "r²SCAN single point with Berry-phase polarisation, 85 runs (28 atoms, 60 k-points, spin-polarised): 64 s to 2.5 min each on 16 vCPUs (Intel Xeon), summing to 2.4 h.", "HSE06 single point (28 atoms, 12 k-points, spin-polarised): 2.0 min on 16 vCPUs (Intel Xeon).", "HSE06 DFPT permittivity and Born charges with their ground state (28 atoms, 12 k-points, further k-points of its own for the field's response, spin-polarised): 24 min on 32 vCPUs (Intel Xeon).", "PBEsol+U single point, 2 runs (28 atoms, spin-polarised): 11 s (20 k-points) and 21 s (96 k-points) on 16 vCPUs (AMD EPYC).", "PBEsol+U relaxation (28 atoms, 20 k-points, spin-polarised, 7 steps): 27 s on 16 vCPUs (Intel Xeon).", "PBEsol+U single point with band energies, 2 runs (28 atoms, 96 k-points, spin-polarised): 36 s (bands at 52 k-points) and 78 s (bands at 109 k-points) on 16 vCPUs.", "PBEsol+U DFPT Γ-point phonons, permittivity and Born charges with their ground state (28 atoms, 40 k-points, further k-points of its own for the field's response, spin-polarised): 14 min on 16 vCPUs (Intel Xeon).", "Together these used 81 vCPU-hours."]}}